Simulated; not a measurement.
{"formula": "Sr2RhZn3Ga4", "space_group": "P-4m2", "property": "relaxed structure and formation energy", "method": {"name": "r²SCAN", "program": "dft", "known_error": "On alloys and other crystals with few anions or none in our tests, it missed measured formation enthalpies by 0.05 eV per atom and volumes by 1.5% on average. Its competing phases and elements may have used any of our builds. Put on one zero, their energies agreed within 0.13 meV per atom in nine of ten, but about one magnetic run in fifty ended in another state."}, "notes": ["A learned potential took the relaxation's first steps, and DFT finished it. No distortion of lower symmetry was looked for, except any that an order of spins or orbitals brings, so the crystal may be unstable against one.", "The hull is built from a list of measured and predicted phases of these elements, in the same method. Most of those were relaxed by a learned potential and then loosely by DFT, which in a few left the potential's cell as it was.", "In our tests the cohesive energies of 22 transition metals missed by 0.4 eV per atom on average, and a compound carries its elements' errors in proportion.", "The states at the Fermi level are averaged over about 0.1 eV.", "A label such as Zn1 counts that element's sites, in the structure's order.", "The formation energy is relative to fcc Sr (ferromagnetic in r²SCAN, unlike the real metal; the moments lower that metal by about 8 meV per Sr atom), fcc Rh, hcp Zn and α-Ga.", "Our list of phases has no other structure of this formula, so none was compared."], "structure": {"cell": {"a": 4.326, "c": 10.629}, "sites": [["Sr", "2g", 0, 0.5, 0.2466], ["Rh", "1a", 0, 0, 0], ["Zn", "1b", 0.5, 0.5, 0], ["Zn", "2g", 0, 0.5, 0.6359], ["Ga", "1c", 0.5, 0.5, 0.5], ["Ga", "1d", 0, 0, 0.5], ["Ga", "2g", 0, 0.5, 0.8801]], "relaxed_in": "r²SCAN", "before_relaxation": {"source": "a calculated one from the Alexandria database", "space_group": "P-4m2", "cell": {"a": 4.414, "c": 10.579}, "sites": [["Sr", "2g", 0, 0.5, 0.2446], ["Rh", "1a", 0, 0, 0], ["Zn", "1b", 0.5, 0.5, 0], ["Zn", "2g", 0, 0.5, 0.6369], ["Ga", "1c", 0.5, 0.5, 0.5], ["Ga", "1d", 0, 0, 0.5], ["Ga", "2g", 0, 0.5, 0.8824]]}}, "values": {"formation_energy_eV_per_atom": -0.454, "energy_above_hull_meV_per_atom": 65, "cohesive_energy_eV_per_atom": 2.93, "band_gap_eV": 0.0, "states_at_fermi_level_per_eV_per_atom": 0.44, "unenhanced_sommerfeld_coefficient_mJ_per_K2_per_mol_of_atoms": 1.03, "density_g_per_cm3": 6.29, "volume_Å3_per_atom": 19.89, "magnetic_order": "none", "dimensions_of_bonding": 3, "is_polar": false, "nearest_neighbours_Å": {"Rh–Ga": 2.51, "Zn–Ga": 2.51, "Sr–Zn": 3.3}, "neighbours": {"Sr": "6 Zn (4 at 3.30 and 2 at 3.40 Å), 8 Ga (4 at 3.34 and 4 at 3.45 Å) and 2 Rh at 3.40 Å", "Rh": "4 Ga at 2.51 Å, 4 Zn at 3.06 Å and 4 Sr at 3.40 Å [distorted cuboctahedron]", "Zn1": "4 Ga at 2.51 Å, 4 Rh at 3.06 Å and 4 Sr at 3.40 Å [distorted cuboctahedron]", "Zn2": "5 Ga at 2.60 Å and 4 Sr at 3.30 Å", "Ga1 and Ga2": "4 Zn at 2.60 Å, 4 Ga at 3.06 Å and 4 Sr at 3.45 Å [distorted cuboctahedron]", "Ga3": "2 Rh at 2.51 Å, 3 Zn (2 at 2.51 and 1 at 2.60 Å) and 4 Sr at 3.34 Å"}, "lowest_mixture_of_other_formulas": [{"formula": "SrGa2", "space_group": "P6/mmm", "share_of_atoms": 0.379, "formation_energy_eV_per_atom": -0.602, "structure_is_from": "the Materials Project"}, {"formula": "Sr4Zn51", "space_group": "R-3", "share_of_atoms": 0.324, "formation_energy_eV_per_atom": -0.219, "structure_is_from": "the Materials Project"}, {"formula": "SrRh2Ga3", "space_group": "Cmcm", "share_of_atoms": 0.282, "formation_energy_eV_per_atom": -0.736, "structure_is_from": "OQMD"}, {"formula": "SrRh2Ga2", "space_group": "Fddd", "share_of_atoms": 0.015, "formation_energy_eV_per_atom": -0.768, "structure_is_from": "the Materials Project"}], "energy_above_that_mixture_meV_per_atom": 65}, "notes_on_the_results": {"notes": ["No lower state came from starting with parallel or opposed spins."]}, "run_times": {"relaxation_and_ground_state": ["The learned potential PET-MAD, first guess at the structure, which DFT may not use (10 atoms): 10 s on 4 vCPUs (Intel Xeon).", "r²SCAN single point, 9 runs (10 atoms): from 11 s (192 k-points, light settings) to 53 s (432 k-points) on 4 vCPUs (Intel Xeon), summing to 4.9 min.", "r²SCAN single point, 3 runs (20 atoms, spin-polarised, light settings): from 8 s (98 k-points) to 28 s (100 k-points) on 16 vCPUs, summing to 48 s.", "r²SCAN relaxation, 2 runs (10 atoms, 5 steps): 9 s (196 k-points) and 28 s (432 k-points) on 16 vCPUs.", "r²SCAN single point with band energies (10 atoms, 256 k-points, bands at 115 k-points): 11 s on 16 vCPUs (AMD EPYC).", "Together these used 46 vCPU-minutes."]}}